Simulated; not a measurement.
{"formula": "Zr2I3Cl3", "space_group": "Amm2", "property": "electric field gradients and quadrupole couplings", "method": {"name": "r²SCAN+rVV10", "program": "dft", "known_error": "In our tests on 74 crystals, 83 quadrupole couplings of various elements lay typically 10% from the measured ones, and within 25% four times in five, though small ones can be far off."}, "notes": ["The gradients are for atoms at rest. Vzz is the tensor's principal value of largest size. A coupling is the size of eQVzz/h, for the isotope's tabulated quadrupole moment Q (Stone, IAEA, INDC(NDS)-0833, 2021). A site's number counts its element's sites in the structure's order.", "Spin–orbit coupling is left out, which can move the gradients at and beside I. In our tests it moved some heavy elements' by next to nothing, and Bi's in Bi₂Se₃ by over half."], "caution": "Some of these results are doubtful; see the notes after them.", "structure": {"cell": {"a": 6.266, "b": 12.108, "c": 7.12}, "sites": [["Zr", "4c", 0.2586, 0, 0], ["I", "2a", 0, 0, 0.3406], ["I", "4e", 0.5, 0.1814, 0.1481], ["Cl", "2b", 0.5, 0, 0.7101], ["Cl", "4d", 0, 0.139, 0.8456]], "relaxed_in": "r²SCAN+rVV10", "starting_structure": "a calculated one from the Open Quantum Materials Database"}, "values": {"sites": {"Zr": {"Vzz_1e21_V_per_m2": -12.5, "asymmetry": 0.19, "isotope": "91Zr", "quadrupole_coupling_size_MHz": 53.4, "highest_NQR_line_MHz": 15.9}, "I1": {"Vzz_1e21_V_per_m2": -18.9, "asymmetry": 0.88, "isotope": "127I", "quadrupole_coupling_size_MHz": 314, "highest_NQR_line_MHz": 84.6}, "I2": {"Vzz_1e21_V_per_m2": -13.5, "asymmetry": 0.98, "isotope": "127I", "quadrupole_coupling_size_MHz": 225, "highest_NQR_line_MHz": 59.8}, "Cl1": {"Vzz_1e21_V_per_m2": -4.42, "asymmetry": 0.35, "Vzz_axis": "along b", "isotope": "35Cl", "quadrupole_coupling_size_MHz": 8.74, "highest_NQR_line_MHz": 4.46}, "Cl2": {"Vzz_1e21_V_per_m2": -5.33, "asymmetry": 0.07, "Vzz_axis": "at 85° to its shortest bond (to Zr)", "isotope": "35Cl", "quadrupole_coupling_size_MHz": 10.5, "highest_NQR_line_MHz": 5.27}}}, "ground_state": {"method": "r²SCAN+rVV10", "program": "dft", "energy_above_hull_meV_per_atom": 22, "magnetic_order": "none"}, "notes_on_the_results": {"notes": ["By Löwdin's projections, Cl1's p orbital along the axis of Vzz holds 1.85 electrons, and the two across it 1.77 each on average; Cl2's p orbital along the axis of Vzz holds 1.87 electrons, and the two across it 1.78 each on average. These counts move charge from anions to cations, so they compare only between sites with like neighbours, and to about 0.03 electron. In our tests an imbalance of under 0.2 electron followed the gradient poorly.", "Where the asymmetry is near 1, Vzz's sign and axis say little.", "The remaining notes are on the crystal's structure and ground state.", "In r²SCAN+rVV10, a gap as narrow as this crystal's is often half the real one, or less."]}, "run_times": {"this_property": ["r²SCAN+rVV10 single point with electric field gradients (8 atoms, 126 k-points): 32 s on 4 vCPUs (Intel Xeon).", "r²SCAN+rVV10 single point (8 atoms, 126 k-points): 48 s on 4 vCPUs (Intel Xeon).", "Together these used 5.3 vCPU-minutes."]}}